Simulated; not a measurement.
{"formula": "Ag2VF7", "space_group": "C2/c", "property": "refractive index and optical absorption", "method": {"name": "r²SCAN by independent particles, moved to HSE06's gap, without excitons, local fields, phonons or spin–orbit coupling", "program": "dft", "known_error": "In our tests on 54 crystals with direct gaps over 1.2 eV, it missed the refractive index measured below the gap by 3% on average, while Abbe numbers were about a quarter too high, and absorption near the edge was often only half the measured."}, "notes": ["The onsets share the error of HSE06's gap. In our tests on nine compounds of Cu with an early transition metal, HSE06 was usually too wide, by 0.3 eV on average, and in two such oxides of Ag it was within 0.25.", "Coordinates of k are in the reciprocal axes of the conventional cell.", "The remaining notes are on the crystal's structure and ground state.", "r²SCAN puts Cu's and Ag's filled d levels too high, so such a compound's gap is typically 1 to 2 eV too narrow, and can close."], "caution": "Some of these results are doubtful; see the notes after them.", "structure": {"cell": {"a": 11.578, "b": 7.918, "c": 7.914, "beta": 129.83}, "sites": [["Ag", "8f", 0.2009, 0.1248, 0.3415], ["V", "4e", 0, 0.7357, 0.25], ["F", "4e", 0, 0.2479, 0.25], ["F", "8f", 0.1032, 0.0974, 0.9542], ["F", "8f", 0.1044, 0.4192, 0.9598], ["F", "8f", 0.1351, 0.2516, 0.7105]], "relaxed_in": "r²SCAN", "starting_structure": "a calculated one from the Alexandria database"}, "values": {"refractive_index_at_long_wavelengths": 2.21, "electronic_permittivity": 4.86, "refractive_index_at_589_nm": 2.39, "refractive_index_at_589_nm_by_polarisation": {"at 30° from c": 2.05, "along b": 2.42, "at 10° from a": 2.66}, "birefringence_at_long_wavelengths": 0.092, "birefringence_at_589_nm": 0.607, "abbe_number": null, "onset_of_direct_absorption_at_1_per_μm_eV": 1.3, "onset_above_band_gap_eV": 0.03, "onset_of_direct_absorption_at_10_per_μm_eV": 1.45, "direct_absorption_at_589_nm_per_μm": 17, "efficiency_of_an_ideal_solar_cell_0.5_μm_thick_by_direct_absorption_percent": 32.2}, "ground_state": {"method": "r²SCAN", "program": "dft", "energy_above_hull_meV_per_atom": 56, "magnetic_order": "none"}, "notes_on_the_results": {"notes": ["Every transition is moved up by 0.80 eV, which makes the least direct gap 1.27 eV, as in HSE06. That is also its band gap.", "The transition across r²SCAN's least direct gap, at the zone-boundary point k = (1, 0, 0), is weak: its Kane energy 2|p|²/m is 0.01 eV, as a mean over polarisations. No transition at that point up to 3.0 eV higher has a mean Kane energy of 1 eV.", "Some polarisation reaches 1 per μm at 1.28 eV, and at 1.38 eV all of them do, a spread of 0.11 eV. The first polarisation lies at 5° from c and the last along b, 90° apart.", "Up to 8 eV, the mean ε₂, smoothed by 0.1 eV, has 6 peaks, of which the lowest in energy and the most prominent are 3.4 at 1.6 eV, 4.5 at 2.5 eV, 4.7 at 5.4 eV and 1.5 at 6.9 eV.", "Light of 589 nm lies above the direct gap, so the index there is the real part of a complex one, which we haven't tested and which can change fast with the wavelength. The mean index doesn't rise from 656 nm to 486, where it is 2.12 and 1.80, so it has no Abbe number.", "Sunlight (AM1.5G) offers 36.6 mA/cm² above the band gap of 1.27 eV, of which a film 500 nm thick on a mirror, with no reflection at its front, absorbs 35.9. With only the radiative loss of a perfect absorber with that gap, a film's efficiency would be 32.2%. That is as uncertain as the absorption near the edge.", "The shift exceeds the gap that it corrects, so the strength of the absorption near the edge is uncertain."]}, "run_times": {"this_property": ["HSE06 single point with band energies (20 atoms, 60 k-points, bands at 6 k-points): 37 s on 16 vCPUs (AMD EPYC).", "r²SCAN single point with independent-particle optics (20 atoms, 5×5×5 k-mesh, 170 bands, k·p interpolation between the k-points): 40 s on 16 vCPUs (AMD EPYC).", "r²SCAN single point with independent-particle optics (20 atoms, 5×5×5 k-mesh, 1 k-point for the optics, 34 empty bands): 21 s on 16 vCPUs (AMD EPYC).", "Together these used 26 vCPU-minutes."]}}